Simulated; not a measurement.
{"film": "amorphous In–Ga–Zn oxide (In:Ga:Zn = 1:2:1)", "defect": "one H in an oxygen vacancy", "method": "Plane-wave PAW DFT in VASP 6.6.1, with the potentials In_d, Ga_d_GW, Zn, O and H, at 450 eV, in a periodic amorphous cell of about 72 metal atoms, made self-consistent at the one k-point (¼, ¼, ¼). Each run begins with a rough one in PBEsol, which in a charged cell gives a BRMIX warning, as it starts from neutral atoms. Every run is a single point at a structure that r²SCAN relaxed in our DFT code, in a cell that a learned potential had quenched. A defect's structure is a minimum from a search about one site. It needn't be the lowest there, nor its charge the stable one. The cell has one defect for about 100 O, and a uniform background cancels any charge. Its O are matched to the perfect film's by the least movement, which also names any vacant site, and a distance from the defect is from the nearest of that site and its H. r²SCAN and LAK are meta-GGAs, and HSE06 is a screened hybrid. A shift is a core electron's binding energy, as XPS sees it, less its element's mean in the perfect cell. An initial-state shift has no hole, and is that of the depth of r²SCAN's 1s level, for the metals too. A shift with the hole comes from the cost in total energy of taking an electron from one atom's O 1s, In 3d, Ga 2p or Zn 2p shell and out of the cell, while the valence electrons relax, without spin, and the atoms and the other core electrons are held. That cost less the 1s level's depth is set against its mean over eight O, or two atoms of that metal, drawn at random from the perfect cell, and the difference is added to the initial-state shift. A defect's cell is aligned with the perfect one on the levels of the half of the atoms that lie furthest from the defect. The atoms described are any hydroxyl's O, the nearest metal to any H on metal and, where electrons are trapped, the nearby metal or pair of metals whose spheres gain most s electrons in r²SCAN. Beside an H, those must also match the metals that hold the electrons in our DFT code. If that leaves no O or no metal, the most changed one is added, which is that within 4 Å whose 1s level the defect moves most, up or down. In, Ga and Zn count as bonded to O within 2.65, 2.35 and 2.5 Å, and to H within 2.45, 2.2 and 2.25, and H to O within 1.3.", "film's_making": "The film is modelled by 8 cubic, periodic and stoichiometric cells of 171 atoms, with no surface and no hydrogen of their own. A learned potential cooled each from a melt, at 10 K/ps from 1,900 to 700 K, at no pressure. r²SCAN relaxed the cells to zero pressure, though a cube keeps a shear stress of about 1 GPa, and aged them: it put a vacancy (neutral, and +2) or a proton at each O, or a hydride beside each metal atom, relaxed, undid that and relaxed again, and kept any form that was over 0.04 eV lower with no O–O or metal–metal bond. A wider search can still find lower ones. A sputtered or ALD film isn't made so, and its structure may differ.", "known_errors": "An initial-state shift can have the wrong sign beside a defect: in our first 450 or so defects, r²SCAN's hole added 0.4 to 1.0 eV at a hydroxyl, and took 0.3 to 1.0 eV from a metal with trapped electrons, 0.2 ± 0.1 from a hydride's metal and 0.1 ± 0.2 from an O beside a vacancy. Beside a charged defect that was alone, with no free carriers, the shifts would be roughly 0.2 eV higher for each positive charge and lower for each negative one, which can be 100% of them, and that isn't added. The few drawn atoms leave the zero of the shifts with a hole unsure by about 0.04 eV, or 8% of a shift of 0.5 eV. In five defects' cells, a cutoff of 600 eV or four k-points moved r²SCAN's shifts by at most 0.01 eV, or 2% of their mean size. Between gases, such shifts were within about 5% of those of PySCF with all electrons, though each metal had only two or three gases. No larger cell was tried, and no second code has repeated a film.", "lab_check": "Against hydroxyls' measured O 1s shifts in eight crystalline hydroxides and oxyhydroxides, r²SCAN's were 14% (0.16 eV) off on average, mostly too small, which passes our bar of 25%. LAK's and HSE06's were 12% off. In amorphous InGaZnO₄, ZnGa₂O₄ and ZnAl₂O₄, seven separations of O 1s from a metal's line, less the same in that metal's own oxide, were 92% (0.23 eV) off in r²SCAN, which misses that bar, though the sources themselves scatter by 0.1 to 0.3 eV. The shifts of metal–metal bonds in GaSe and InSe had the right sign and were 33% too small, but are too few for a test. No shift at a vacancy or a hydride was checked.", "series": "XPS shifts: single H atoms in oxygen vacancies in amorphous In–Ga–Zn oxide (In:Ga:Zn = 1:2:1)", "cell": {"name": "cell 7, site 159", "atoms_with_no_defect": "In18 Ga36 Zn18 O99", "side_Å": 12.81, "film's_density_g/cm³": 5.66}, "charge": "+1", "hydrogen_is": "H on metal", "metals_about_the_vacant_site_in_the_perfect_film": "Ga2Zn", "atoms_within_4_Å_of_the_defect_or_described_below,_by_their_numbers_in_this_cell,_xyz_in_Å": "the vacant site: 0.11 -0.02 -0.04; H 170: 0.00 0.00 0.00; Ga 45: -1.30 -0.52 -0.72; Zn 56: 0.34 -1.97 1.72; Ga 30: 1.02 1.83 -1.78; O 83: -0.32 2.58 -0.80; O 106: -0.63 -1.84 -1.96; O 122: -2.70 -0.18 0.52; O 132: -0.49 -0.46 2.68; O 141: 2.17 -1.45 -1.29; Ga 33: 0.01 2.64 1.04; Ga 40: -2.07 0.35 2.15; O 121: 2.52 1.56 -0.88; O 117: -2.06 0.35 -2.18; O 115: -1.11 -2.77 0.49; O 125: 1.70 2.23 1.68; O 156: -1.52 2.14 1.97; Zn 55: 1.37 -1.28 -3.01; O 161: 0.84 0.80 -3.35; In 15: 3.67 -0.12 -0.78; Ga 20: -0.51 -3.47 -1.09; O 77: 1.87 -3.09 1.03", "atoms": [{"line": "O 1s of atom 83", "is": "the most changed O within 4 Å", "neighbours_(and_how_many_O_each_metal_has)": "Ga at 1.82 Å (4 O), Ga at 1.87 Å (4 O), In at 2.24 Å (6 O)", "from_the_defect_Å": 2.72, "in_the_perfect_film": "Ga at 1.85 Å (4 O), Ga at 1.86 Å (4 O), In at 2.16 Å (6 O)", "moved_from_there_Å": 0.08, "initial-state_shift_in_r²SCAN_eV": 0.49, "of_which_the_change_from_the_perfect_film_eV": 0.51, "shift_with_the_hole_eV": {"r²SCAN": 0.51, "LAK": 0.55, "HSE06": 0.54}}, {"line": "Ga 2p of atom 45", "is": "the nearest metal to an H on metal", "neighbours": "O at 1.87, 1.90 and 1.92 Å; H at 1.57 Å; nearest metal Zn at 3.00 Å", "from_the_defect_Å": 1.57, "in_the_perfect_film": "O at 1.84, 1.91, 1.92, 1.97 and 2.14 Å; nearest metal Ga at 2.92 Å", "moved_from_there_Å": 0.29, "initial-state_shift_in_r²SCAN_eV": 0.4, "of_which_the_change_from_the_perfect_film_eV": 0.32, "shift_with_the_hole_eV": {"r²SCAN": 0.32, "LAK": 0.32, "HSE06": 0.32}}], "other_atoms_within_4_Å": {"columns": "the atom (and its neighbours), its distance from the defect in Å, its initial-state shift in r²SCAN, and the change in that from the perfect film, in eV", "rows": ["Zn 56 (5 O, was 6 O) 2.64 0.10 0.09", "Ga 30 (4 O) 2.70 0.44 0.44", "O 106 (Ga2Zn2) 2.74 0.42 0.09", "O 122 (Ga3) 2.76 0.42 0.14", "O 132 (Ga2Zn) 2.76 0.32 0.24", "O 141 (InGaZn) 2.81 -0.24 0.09", "Ga 33 (4 O) 2.84 0.27 0.20", "Ga 40 (4 O) 3.01 -0.06 0.13", "O 121 (InGa2) 3.01 0.08 0.30", "O 117 (Ga2Zn2) 3.03 0.18 0.03", "O 115 (Ga2Zn, was Ga3Zn) 3.03 0.29 -0.29", "O 125 (Ga2Zn) 3.25 -0.01 0.10", "O 156 (Ga2Zn) 3.28 0.40 0.14", "Zn 55 (5 O, was 4 O) 3.47 0.04 0.08", "O 161 (Ga2Zn2) 3.49 1.00 0.20", "In 15 (5 O) 3.64 -0.35 0.07", "Ga 20 (4 O) 3.66 0.18 -0.12", "O 77 (InGa2Zn) 3.70 0.28 0.06"]}, "initial-state_shifts_in_r²SCAN_of_the_cell's_98_O": {"mean_change_from_the_perfect_film_of_the_12_within_4_Å_eV": 0.13, "greatest_eV": {"here": 1.0, "at_the_same_sites_in_the_perfect_film": 0.83}, "number_over_+0.8_eV": {"here": 3, "at_the_same_sites_in_the_perfect_film": 3}}, "rough_addition_to_the_shifts_beside_the_defect_if_it_were_alone,_with_no_background_or_free_carriers,_as_a_point_charge_in_the_film's_calculated_static_permittivity_eV": 0.21, "mean_seconds_for_one_hole_on_16_vCPUs,_with_the_last_two_starting_from_r²SCAN's_orbitals": {"the start in PBEsol": 332, "r²SCAN": 502, "LAK": 512, "HSE06": 2874}, "run_times": ["r²SCAN ground state, with core levels and field gradients, in VASP, 2 runs (171 atoms): 529 to 662 s each on 16 vCPUs (AMD EPYC, Intel Xeon).", "single points with a core hole in r²SCAN, then LAK, then HSE06, in VASP, 2 runs (171 atoms): 3,602 to 4,842 s each on 16 vCPUs (Intel Xeon).", "LAK ground state, with core levels and field gradients, in VASP (171 atoms): 1,061 s on 16 vCPUs (AMD EPYC).", "HSE06 ground state, with core levels and field gradients, in VASP (171 atoms): 2,763 s on 16 vCPUs (Intel Xeon)."]}